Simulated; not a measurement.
{"formula": "Lu3Ni6Si2", "space_group": "Im-3m", "property": "plasma frequency and Fermi velocity", "method": {"name": "r²SCAN", "program": "The DFT code and BoltzTraP2 26.3.1", "known_error": "In our tests on 28 metals, its plasma frequencies missed the measured ones by 13% in the median and were mostly too high, most of all in the magnets Fe and FeSn, at 1.7 and 2.6 times the measured."}, "notes": ["BoltzTraP2 interpolated the bands from 195 irreducible k-points. The sums over the Fermi surface are at 300 K, without spin–orbit coupling. The plasma frequency is Drude's, unscreened. All electrons are taken to have one mean free path λ, which isn't calculated. Correlations that make electrons heavier are left out."], "values": {"plasma_frequency_eV": 1.56, "rms_fermi_velocity_1e5_m_per_s": 2.36, "resistivity_times_mean_free_path_1e-16_ohm_m2": 50.6}, "structure": {"cell": {"a": 8.59}, "sites": [["Lu", "12e", 0.286, 0, 0], ["Ni", "24h", 0, 0.3306, 0.3306], ["Si", "8c", 0.25, 0.25, 0.25]], "relaxed_in": "r²SCAN", "starting_structure": "a calculated one from the Materials Project"}, "ground_state": {"method": "r²SCAN", "program": "dft", "energy_above_hull_meV_per_atom": 0, "magnetic_order": "none"}, "notes_on_the_results": {"notes": ["On their own k-mesh, these sums have 0.24 states per eV and atom at the Fermi level."]}, "run_times": {"this_property": ["r²SCAN single point with band energies, 7 runs (22 atoms, 6×6×6 k-mesh): from 10 s (bands at 20 k-points) to 3.9 min (bands at 320 k-points) on 16 vCPUs, summing to 7.9 min.", "BoltzTraP2, band interpolation and Boltzmann transport, 4 runs (22 atoms, 14 bands): from 4 s (35 irreducible k-points) to 5 s (195 irreducible k-points) on 4 vCPUs (AMD EPYC), summing to 18 s.", "Together these used 2.1 vCPU-hours."]}}